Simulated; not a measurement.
{"formula": "Sr2ScHO3", "space_group": "P4/nmm", "property": "electric field gradients and quadrupole couplings", "method": {"name": "r²SCAN", "program": "dft", "known_error": "In our tests on 74 crystals, 83 quadrupole couplings of various elements lay typically 10% from the measured ones, and within 25% four times in five, though small ones can be far off."}, "notes": ["The gradients are for atoms at rest. Vzz is the tensor's principal value of largest size. A coupling is the size of eQVzz/h, for the isotope's tabulated quadrupole moment Q (Stone, IAEA, INDC(NDS)-0833, 2021). A site's number counts its element's sites in the structure's order.", "Our tests had no ²H. Where water or a CH₃, NH₃ or NH₄ group turns, a measured coupling is an average, and can be far smaller.", "The remaining notes are on the crystal's structure and ground state.", "The gap in r²SCAN is typically 20 to 30% too narrow, by our tests."], "values": {"sites": {"Sr1": {"Vzz_1e21_V_per_m2": -7.1, "asymmetry": 0.0, "isotope": "87Sr", "quadrupole_coupling_size_MHz": 52.4, "highest_NQR_line_MHz": 8.73}, "Sr2": {"Vzz_1e21_V_per_m2": -3.33, "asymmetry": 0.0, "isotope": "87Sr", "quadrupole_coupling_size_MHz": 24.5, "highest_NQR_line_MHz": 4.09}, "Sc": {"Vzz_1e21_V_per_m2": 5.68, "asymmetry": 0.0, "Vzz_axis": "along c (towards a neighbouring O)", "isotope": "45Sc", "quadrupole_coupling_size_MHz": 30.2, "highest_NQR_line_MHz": 6.47}, "O1": {"Vzz_1e21_V_per_m2": -3.08, "asymmetry": 0.0, "isotope": "17O", "quadrupole_coupling_size_MHz": 1.91, "highest_NQR_line_MHz": 0.573}, "O2": {"Vzz_1e21_V_per_m2": 1.9, "asymmetry": 0.69, "isotope": "17O", "quadrupole_coupling_size_MHz": 1.18, "highest_NQR_line_MHz": 0.328}, "H": {"Vzz_1e21_V_per_m2": 0.149, "asymmetry": 0.0, "isotope": "2H", "quadrupole_coupling_size_MHz": 0.01, "highest_NQR_line_MHz": 0.008}}}, "structure": {"origin_choice": 2, "cell": {"a": 4.052, "c": 12.995}, "sites": [["Sr", "2c", 0.25, 0.25, 0.1032], ["Sr", "2c", 0.25, 0.25, 0.3747], ["Sc", "2c", 0.25, 0.25, 0.7651], ["O", "2c", 0.25, 0.25, 0.9184], ["O", "4f", 0.75, 0.25, 0.2585], ["H", "2c", 0.25, 0.25, 0.572]], "relaxed_in": "r²SCAN", "starting_structure": "a guess, made by putting other elements into another crystal's structure, and relaxing or resizing it with learned potentials"}, "ground_state": {"method": "r²SCAN", "program": "dft", "energy_above_hull_meV_per_atom": 0, "magnetic_order": "none"}, "run_times": {"this_property": ["r²SCAN single point with electric field gradients (14 atoms, 243 k-points): 9 s on 4 vCPUs (Intel Xeon)."]}}